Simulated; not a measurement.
{"title": "A matched pair for the selective deposition of Mo: MoCl₅, with no inhibitor, on Mo(110) and on H-terminated SiC", "precursor": "MoCl₅ [molybdenum pentachloride]", "co-reactant": "H₂ [hydrogen]", "series": ["Selective deposition: each precursor, with no inhibitor, on two surfaces. The first is bare Mo(110), and the second is 4H-SiC(0001), with one H on each top Si atom", "Selective deposition: MoCl₅ [molybdenum pentachloride], with no inhibitor, on two surfaces. The first is bare Mo(110), and the second is each member in turn"], "method": "Plane-wave PAW DFT, on periodic slabs. Learned potentials quenched any glass and proposed the poses and paths, and r²SCAN+rVV10 refined the lowest, so it gives the structures, bond lengths and charges. The other functionals' energies are single points on those structures, with hybrids only where the slab has a gap. A lower pose or path may exist, and only a few sorts of first reaction were searched.", "known_errors": "Such calculations failed our test of whether they predict a measured selectivity. A kinetic rule, which we fixed beforehand, turned their energies into a call of growth on one surface, on the other, or with no selectivity. It was right for 22 of 50 published cases (44%), where always saying “no selectivity” is right for 25. Of the 25 selective cases it got 6 and had 3 backwards, and it called 9 of the other 25 selective. Where all the functionals agreed it was right for 19 of 38. On 24 further cases it got 11, as does that same guess. This tests the slabs, the energies and that rule together, and says nothing of any one energy's accuracy. The simpler comparisons of rates that are given here weren't tested themselves, and neither they nor the methods' agreement should be read as a forecast of whether or where a film grows. Each surface is one small, ideal patch, which is taken to stay as it is. A rate is that of the most reactive site that was found, however scarce, so a face with few such sites can seem as reactive as one with many. Steps, grain boundaries, dirt, later reactions, the precursor's decomposition in the gas and the growth of nuclei are left out, so a ratio of first steps' rates isn't a film's selectivity. This method's transition states missed our check against measurements: r²SCAN+rVV10 put 18 of 19, mostly of small molecules on silicon and metals, lower against the gas than experiments do, and was off by 0.38 eV on average (76% of their mean size, or 3.7 decades in a rate at 250 °C), and rev-vdW-DF2 by 0.30 eV (59%). A second check judged r²SCAN+rVV10's mean errors by pass marks that we fixed beforehand. Its measurements are mostly of small molecules, and its desorptions mostly of weakly bound ones, near 200 K. The 55 free-energy barriers to desorption from metals were 22% off, mostly too high, which passes, but is no better than guessing one value for all (rev-vdW-DF2 was 30% off, mostly too low, and misses). Without Au and Ag r²SCAN+rVV10's error is 32%, which would miss. The 31 on bare oxides and graphite were 18% off, which passes (rev-vdW-DF2 was 29% off, and misses). The 20 prefactors of desorption were 1.5 decades off, mostly too high, which only just passes, but is no better than guessing one value for all. The 16 free-energy barriers to a first reaction on metals were 26% off, mostly too low, which misses (rev-vdW-DF2 was 26% off, mostly too low, and misses). The 14 free-energy barriers to a layer's decomposition on metals were 51% off, mostly too high, which misses, and is no better than guessing one value for all (rev-vdW-DF2 was 50% off, and misses). The worst was four times too high, in a perfect layer that left its fragments no free site, and 3 more layers gave no value. The 10 chances that a precursor reacts at a collision were 4.2 decades off, too high in 8, which misses, and is no better than guessing one value for all (rev-vdW-DF2 was 4.0 decades off, too high in 8, and misses). About half of those references are our estimates from the dose that saturates a face, whereas the calculation is for its best site. The 12 chances that H₂ or CH₄ reacts at a collision with a metal were 1.6 decades off, too high in 12, which passes (rev-vdW-DF2 was 1.0 decades off, too high in 10, and passes). The 43 full layers' densities were 27% off, which misses. On metals the outcome was right for 42 of 43 molecules that react on heating, and 18 of 27 that leave whole, which misses. Another 5 of its slowest cases hadn't ended. No rate was checked for a precursor of Mo, Ru or Hf, on a native oxide, or for any precursor on a layer.", "definitions": "Energies are electronic ones, in eV, with no zero-point term. A binding energy, a top and a reaction energy count from the surface and the molecule apart, and are negative where they lie lower. A reaction's top is its highest saddle, or what stands in for one, and its products may lie higher still. Its barrier is that top above the whole molecule's bound state, as it's given. No barrier was searched between that state and the gas or a path's start, so the desorption barrier is taken as the binding's size. A reaction's values are those of the site where its path was followed, and its product may lie lower at another. A table of the fastest reaction's rates takes each method's own fastest at each temperature. A star marks what is bound to the surface, and ·H a molecule or ligand that has taken up a hydrogen.", "rates": {"about": "Rates are by transition-state theory, from each named method's energies on r²SCAN+rVV10's structures, with a value for each temperature. The spread is the range of the methods' logarithms. rev-vdW-DF2 and optB88-vdW are close kin, so their agreement shows little. Gases are ideal, with their translation, rigid rotation, symmetry number and spin. Calculated vibrations are r²SCAN+rVV10's harmonic ones, of the whole molecule and of the surface's light atoms that it engages. A small imaginary one counts as real, and any under 50 cm⁻¹ is raised to that. Estimated vibrations come from a rule of ours, which turns a gas's rigid motions into soft vibrations and is fitted to calculated ones, so their prefactors are only typical ones. On 919 calculated states, most of them outside that fit, it misses the free energy's thermal part by 12% on average (about 13-fold in a rate at 280 °C), and by far more with bulky ligands, so it's shifted to match a like calculated state where there is one. Every site is taken to cover 0.2 nm², to match the calculated one, to ignore its neighbours and to trap each molecule that strikes it while it's empty. Desorption follows from that by detailed balance. “At once” marks a constant over kT/h, about 10¹³ s⁻¹, where this theory fails and no spread is given. A reaction's rate is how fast an unreacted site is converted for good, if that were its only reaction. A product can fall back until its by-product leaves, or until a further step uses it up, which is assumed to take a second. Only the time that a site spends unreacted is counted, so a rate can exceed that step's. A reaction with no barrier, whose product lies below the bound molecule, is taken straight from the gas, with no wait as that molecule, so its rate is an upper limit. An H atom that splits off an arriving molecule on a metal is assumed not to return. The rate includes the wait for a molecule, so it can't exceed the collisions, and methods that all reach that limit may still differ on the barrier. Tunnelling, other conformers and a weakly bound molecule's free gliding are left out, so the spread isn't the whole error. These are single steps on an ideal face, and not rates of growth.", "celsius": [250, 400, 550], "pressures_Pa": {"precursor": 10, "co-reactant": 100}}, "surfaces": {"Mo(110)": {"is": "bare Mo(110)", "work_function_eV": {"r²SCAN+rVV10": 4.74}}, "H-terminated SiC": {"is": "4H-SiC(0001), with one H on each top Si atom", "note": "It ends on a hexagonally stacked bilayer, which is one of this polytype's two sorts of terrace.", "slab's_band_edges_from_the_vacuum_eV": {"r²SCAN+rVV10": {"highest_filled": -6.14, "lowest_empty": -3.3}, "HSE06-D3(BJ)": {"highest_filled": -6.51, "lowest_empty": -3.08}}}}, "precursor_on_the_clean_surfaces": {"Mo(110)": {"cell": "1.12 nm², 64 atoms before the gas, 3×3 k-points and 510 eV", "doubts": ["Some of these results are doubtful; see the notes after them."], "whole_molecule": {"held_by": "4 bonds between its Mo and the face's Mo and 8 bonds between its Cl and the face's Mo", "shortest_distances_Å": {"its Mo to the face's Mo": 2.58, "its Cl to the face's Mo": 2.41}, "its_most_stretched_bond": "Mo–Cl, by 16%", "bader_charge_of_the_bound_molecule_e": -1.8, "binding_energy_eV": {"r²SCAN+rVV10": -6.78, "rev-vdW-DF2": -6.31, "optB88-vdW": -6.23, "spread": "0.55 eV (8%)"}, "vibrations": "calculated", "desorption": {"log10_prefactor_per_second_at_400_C": 17.4, "log10_rate_constant_per_second": {"r²SCAN+rVV10": [-46.6, -32.3, -23.3], "rev-vdW-DF2": [-42.0, -28.8, -20.4], "optB88-vdW": [-41.3, -28.2, -19.9], "spread": [5.3, 4.1, 3.4]}}}, "fastest_reaction_by_r²SCAN+rVV10_at_400_C": {"equation": "MoCl₅ → MoCl₄* + Cl*", "doubts": ["Some of these results are doubtful; see the notes after them."], "sort": "scission of its Mo–Cl bond", "bader_charge_of_the_gas's_atoms_at_its_end_e": -2.19, "reaction_energy_eV": {"r²SCAN+rVV10": -7.56, "rev-vdW-DF2": -6.98, "optB88-vdW": -6.85, "spread": "0.71 eV (9%)"}, "vibrations": "calculated", "notes_on_the_results": {"doubts": ["No barrier was found on the path to its product, so its rate is an upper limit."]}}, "log10_rate_of_the_fastest_reaction_per_site_per_second": {"r²SCAN+rVV10": [4.1, 4.1, 4.0], "rev-vdW-DF2": [4.1, 4.1, 4.0], "optB88-vdW": [4.1, 4.1, 4.0], "spread": [0.0, 0.0, 0.0]}, "notes_on_the_results": {"doubts": ["The search for poses also met a reacted state (MoCl₅ → MoCl₃* + Cl* + Cl*) at about -7.7 eV in r²SCAN+rVV10, below the bound molecule and every product on the surface that is given. No path to it is given, so the molecule may be held more firmly than these values and rates suggest."]}}, "H-terminated SiC": {"cell": "0.98 nm², 120 atoms before the gas, 1×1 k-points and 510 eV", "whole_molecule": {"held_by": "no bond or hydrogen bond, going by distances", "shortest_distances_Å": {"its Cl to the face's H": 2.92}, "bader_charge_of_the_bound_molecule_e": -0.03, "binding_energy_eV": {"r²SCAN+rVV10": -0.36, "rev-vdW-DF2": -0.35, "optB88-vdW": -0.49, "HSE06-D3(BJ)": -0.56, "spread": "0.21 eV (58%)"}, "vibrations": "calculated", "desorption": {"log10_rate_constant_per_second": {"r²SCAN+rVV10": ["at once", "at once", "at once"], "rev-vdW-DF2": ["at once", "at once", "at once"], "optB88-vdW": [12.9, "at once", "at once"], "HSE06-D3(BJ)": [12.2, 13.1, "at once"]}}}, "fastest_reaction_by_r²SCAN+rVV10_at_400_C": {"equation": "Si–H* + MoCl₅ → Si–Cl* + MoHCl₄", "sort": "a swap of its Cl for the hydrogen of the face's Si–H", "lengths_at_its_top_Å": {"Si–H, parting": 1.89, "Si–Cl, forming": 2.75, "Mo–H, forming": 1.9}, "barrier_eV": {"r²SCAN+rVV10": 1.48, "rev-vdW-DF2": 1.41, "optB88-vdW": 1.43, "HSE06-D3(BJ)": 1.29, "spread": "0.19 eV (13%)"}, "top_eV": {"r²SCAN+rVV10": 1.12, "rev-vdW-DF2": 1.06, "optB88-vdW": 0.94, "HSE06-D3(BJ)": 0.72, "spread": "0.40 eV (36%)"}, "reaction_energy_with_the_by_product_in_the_gas_eV": {"r²SCAN+rVV10": -0.32, "rev-vdW-DF2": -0.23, "optB88-vdW": -0.22, "HSE06-D3(BJ)": -0.52, "spread": "0.30 eV (94%)"}, "desorption_barrier_of_the_by_product_eV": {"r²SCAN+rVV10": 0.38, "rev-vdW-DF2": 0.34, "optB88-vdW": 0.48, "HSE06-D3(BJ)": 0.56, "spread": "0.22 eV (58%)"}, "vibrations": "calculated", "log10_prefactor_per_second_at_400_C": 11.9}, "log10_rate_of_the_fastest_reaction_per_site_per_second": {"r²SCAN+rVV10": [-11.8, -9.3, -7.7], "rev-vdW-DF2": [-11.3, -8.9, -7.3], "optB88-vdW": [-10.1, -8.0, -6.6], "HSE06-D3(BJ)": [-8.0, -6.3, -5.3], "spread": [3.8, 3.0, 2.4]}, "other_reactions": [{"equation": "Si–H* + MoCl₅ → Si–MoCl₄* + HCl", "doubts": ["Some of these results are doubtful; see the notes after them."], "r²SCAN+rVV10": {"top_eV": 1.57, "reaction_energy_with_the_by_product_in_the_gas_eV": 1.62}, "notes_on_the_results": {"doubts": ["Its top is a constrained structure, and no saddle."]}}]}}, "co_reactant_on_the_clean_surface": {"Mo(110)": {"cell": "1.12 nm², 64 atoms before the gas, 3×3 k-points and 510 eV", "whole_molecule": {"held_by": "2 bonds between its H and the face's Mo", "shortest_distances_Å": {"its H to the face's Mo": 1.88}, "its_most_stretched_bond": "H–H, by 17%", "bader_charge_of_the_bound_molecule_e": -0.17, "binding_energy_eV": {"r²SCAN+rVV10": -0.5, "rev-vdW-DF2": -0.4, "optB88-vdW": -0.35, "spread": "0.15 eV (30%)"}, "vibrations": "calculated", "desorption": {"log10_prefactor_per_second_at_400_C": 14.4, "log10_rate_constant_per_second": {"r²SCAN+rVV10": [10.2, 11.2, 11.7], "rev-vdW-DF2": [11.1, 11.9, 12.3], "optB88-vdW": [11.6, 12.3, 12.6], "spread": [1.4, 1.1, 0.9]}}}, "fastest_reaction_by_r²SCAN+rVV10_at_400_C": {"equation": "H₂ → H* + H*", "doubts": ["Some of these results are doubtful; see the notes after them."], "sort": "scission of its H–H bond", "lengths_at_its_top_Å": {"H–H, parting": 1.06}, "bader_charge_of_the_gas's_atoms_at_its_end_e": -0.98, "barrier_eV": {"r²SCAN+rVV10": 0.05, "rev-vdW-DF2": 0.07, "optB88-vdW": 0.08, "spread": "0.03 eV"}, "top_eV": {"r²SCAN+rVV10": -0.45, "rev-vdW-DF2": -0.34, "optB88-vdW": -0.27, "spread": "0.18 eV (40%)"}, "reaction_energy_eV": {"r²SCAN+rVV10": -1.62, "rev-vdW-DF2": -1.41, "optB88-vdW": -1.33, "spread": "0.29 eV (18%)"}, "vibrations": "calculated", "log10_prefactor_per_second_at_400_C": 13.0, "notes_on_the_results": {"doubts": ["By r²SCAN+rVV10 at 400 °C its H could return within a second, so its rate holds only if that H is carried off."]}}, "log10_rate_of_the_fastest_reaction_per_site_per_second": {"r²SCAN+rVV10": [6.2, 6.2, 6.1], "rev-vdW-DF2": [6.2, 6.1, 6.0], "optB88-vdW": [6.2, 6.0, 5.9], "spread": [0.0, 0.2, 0.2]}}}, "comparison": {"about": "These are calculated steps on ideal slabs, and no forecast of whether or where a film grows, even where the methods agree. A rule that we built on such steps called 22 of 50 published cases of selective deposition rightly (44%), where always saying “no selectivity” gets 25. What follows comes from the same states as the rates above. The precursor's uptake is how often an empty site gains it for at least a second. Where the bound molecule stays that long, every collision is assumed to count, less any that a calculated saddle before that state turns back. Otherwise it's the collisions times the chance of its likeliest reaction that leaves its central atom there. It has a range where a product can fall back or carry that atom off, or where the whole molecule, if it ignored its neighbours, would fill most sites but leaves within a second, as the further step that uses that state up takes a second or no time. Where r²SCAN+rVV10 has a by-product leave within that second, its calculated exit is the further step, and gives no range.", "log10_of_the_precursor's_uptake_on_Mo(110)_over_that_on_H-terminated SiC": {"r²SCAN+rVV10": ["16.0 to 20.3", "13.4 to 16.8", "11.8 to 14.5"], "rev-vdW-DF2": ["15.4 to 21.9", "13.0 to 18.0", "11.4 to 15.5"], "optB88-vdW": ["14.3 to 20.4", "12.1 to 16.9", "10.7 to 14.6"], "spread": [1.7, 1.3, 1.1]}, "at_400_C": "By r²SCAN+rVV10, on Mo(110) the precursor binds by 6.8 eV and stays, and is assumed to be taken up at every collision, which is an upper limit, as any barrier on its way in is left out. On H-terminated SiC the precursor is taken up by reacting (Si–H* + MoCl₅ → Si–MoCl₄* + HCl), at under 10^-10 s⁻¹, or at about 10^-9 s⁻¹ if the product of another path (Si–H* + MoCl₅ → Si–Cl* + MoHCl₄), which can fall back or desorb, is used up at once. On H-terminated SiC the top is no saddle, so the rate is rough. Its calculated uptake is at least tenfold faster on Mo(110) by all 3 methods."}, "run_times": {"about": "Measured hours of all the calculations that this pair draws on, most of which other records share. A card is a GPU.", "programs": ["dft", "dft", "PET-MAD-S 1.6.0", "simple-dftd3 1.7"], "r²SCAN+rVV10": {"core_hours": 315.34}, "rev-vdW-DF2": {"core_hours": 12.57}, "optB88-vdW": {"core_hours": 15.2}, "HSE06-D3(BJ)": {"core_hours": 20.66}, "ωB97M-V": {"core_hours": 4.88}, "searches, and other runs": {"core_hours": 157.13, "card_hours": 0.07}}}